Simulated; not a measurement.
{"material": "amorphous Ca₂Nb₂O₇ on 4H-SiC", "family": "amorphous insulators on GaN and silicon carbide", "design": {"channel": "4H-SiC", "host": "Nb", "guest": "Ca", "share": 0.5, "nitrogen": 0}, "what": "one periodic stack of amorphous Ca₂Nb₂O₇ and 4H-SiC(0001), with two interfaces", "formula": "Ca18Nb18C120H24O75Si120", "method": "Quenched from the melt with the learned potential PET-MAD, and partly relaxed in r²SCAN with the channel's inner planes held. The barriers use this stack's line-up, HSE06 edges for the channel, and dielectric-dependent PBE0 edges for the vibrating glass. The channel is two mirrored halves, whose backs are capped with hydrogen and face each other across a gap.", "check_against_measurements": {"summary": "Barriers for holes were compared with 18 photoemission values from three groups, mostly of simple oxides on GaN. A change of insulator within one group's values was 0.63 eV off, against 1.03 eV for predicting no change, but among the metal oxides alone it was hardly better than predicting no change. Barriers for electrons failed the same check (1.6 eV off, no better than no change), and oxynitrides, the interface's own dipole and the other properties are unchecked.", "properties": {"barrier for holes": {"bar": "missed, with an error in a change of 0.63 eV, where 0.5 was allowed and predicting no change gives 1.03", "least_change_taken_as_resolved": "0.65 eV"}}, "failed": {"barrier for electrons": "an error in a change of 1.63 eV, against a bar of 0.50 and 1.60 for predicting no change"}}, "known_limit": "Against 12 measured cases on GaN and SiC, ten of this method's conduction edges were within about 0.8 eV, as often high as low. MgO's was about 3 eV too low, and that of an oxide of Al and Ti 1.5 eV too high. So a change in the barrier for electrons between insulators was no better than predicting none.", "caveats": ["By our own rule, a cell is partly crystallised if its cations' strongest Bragg peak is over half a perfect crystal's. Glassy ones have 0.15 to 0.4 of it, and some lie between.", "The hybrid's gaps of these glasses can miss those of real films by about 2 eV either way. Silica's is 9.9 eV against a measured 8.9 (Afanas'ev and Stesmans, 2000), and MgO's barriers on GaN are 2.3 eV for holes and 0.1 for electrons, against a measured 1.2 and 2.8 (Supardan and colleagues, 2019)."], "quench_ps": 13.8, "partly_crystallised": false, "strongest_bragg_peak_of_the_cations": 0.437, "barriers_ev": {"electrons": 0.251, "holes": 2.615}, "r2scan_gap_at_one_k_point_ev": 2.125, "largest_force_left_ev_angstrom": 0.125, "structure_from_learned_potential": {"lattice_angstrom": [[9.228, 5.328, 0.0], [-9.228, 5.328, 0.0], [0.0, 0.0, 48.308]], "sites_fractional": [["Si", 0.0004, 0.5052, 0.566], ["Si", 0.166, 0.841, 0.5687], ["Si", 0.9991, 0.0021, 0.5671], ["Si", 0.165, 0.3322, 0.5685], ["Si", 0.3333, 0.6693, 0.5677], ["Si", 0.3351, 0.168, 0.5671], ["Si", 0.5007, 0.502, 0.5682], ["Si", 0.6686, 0.8374, 0.567], ["Si", 0.4995, 0.0, 0.5672], ["Si", 0.6736, 0.3349, 0.5685], ["Si", 0.83, 0.6681, 0.5681], ["Si", 0.8351, 0.1697, 0.5668], ["C", 0.1684, 0.6729, 0.5548], ["C", 0.3344, 0.0021, 0.5541], ["C", 0.1672, 0.1669, 0.5543], ["C", 0.3327, 0.5006, 0.5552], ["C", 0.5008, 0.8342, 0.5542], ["C", 0.5036, 0.3357, 0.5555], ["C", 0.6653, 0.6689, 0.5544], ["C", 0.8342, 0.0029, 0.5541], ["C", 0.6673, 0.1667, 0.5544], ["C", 0.833, 0.5038, 0.554], ["C", 0.9971, 0.8345, 0.5547], ["C", 0.0006, 0.3364, 0.5542], ["Si", 0.1672, 0.6682, 0.5156], ["Si", 0.3333, 0.0001, 0.5153], ["Si", 0.1667, 0.1666, 0.5154], ["Si", 0.3332, 0.5, 0.5158], ["Si", 0.5001, 0.8332, 0.5153], ["Si", 0.5008, 0.3339, 0.5158], ["Si", 0.6663, 0.6669, 0.5154], ["Si", 0.8334, 0.0004, 0.5151], ["Si", 0.6666, 0.1667, 0.5154], ["Si", 0.8329, 0.5007, 0.5153], ["Si", 0.9994, 0.8333, 0.5156], ["Si", 0.0002, 0.3338, 0.5153], ["C", 0.1667, 0.5, 0.5022], ["C", 0.3333, 0.8333, 0.5022], ["C", 0.1667, 1.0, 0.5022], ["C", 0.3333, 0.3333, 0.5022], ["C", 0.5, 0.6667, 0.5022], ["C", 0.5, 0.1667, 0.5022], ["C", 0.6667, 0.5, 0.5022], ["C", 0.8333, 0.8333, 0.5022], ["C", 0.6667, 1.0, 0.5022], ["C", 0.8333, 0.3333, 0.5022], ["C", 0.0, 0.6667, 0.5022], ["C", 0.0, 0.1667, 0.5022], ["Si", 0.1667, 0.5, 0.463], ["Si", 0.3333, 0.8333, 0.463], ["Si", 0.1667, 1.0, 0.463], ["Si", 0.3333, 0.3333, 0.463], ["Si", 0.5, 0.6667, 0.463], ["Si", 0.5, 0.1667, 0.463], ["Si", 0.6667, 0.5, 0.463], ["Si", 0.8333, 0.8333, 0.463], ["Si", 0.6667, 1.0, 0.463], ["Si", 0.8333, 0.3333, 0.463], ["Si", 0.0, 0.6667, 0.463], ["Si", 0.0, 0.1667, 0.463], ["C", 0.1667, 0.6667, 0.45], ["C", 0.3333, 0.0, 0.45], ["C", 0.1667, 0.1667, 0.45], ["C", 0.3333, 0.5, 0.45], ["C", 0.5, 0.8333, 0.45], ["C", 0.5, 0.3333, 0.45], ["C", 0.6667, 0.6667, 0.45], ["C", 0.8333, 0.0, 0.45], ["C", 0.6667, 0.1667, 0.45], ["C", 0.8333, 0.5, 0.45], ["C", 0.0, 0.8333, 0.45], ["C", 0.0, 0.3333, 0.45], ["Si", 0.1667, 0.6667, 0.4109], ["Si", 0.3333, 0.0, 0.4109], ["Si", 0.1667, 0.1667, 0.4109], ["Si", 0.3333, 0.5, 0.4109], ["Si", 0.5, 0.8333, 0.4109], ["Si", 0.5, 0.3333, 0.4109], ["Si", 0.6667, 0.6667, 0.4109], ["Si", 0.8333, 0.0, 0.4109], ["Si", 0.6667, 0.1667, 0.4109], ["Si", 0.8333, 0.5, 0.4109], ["Si", 0.0, 0.8333, 0.4109], ["Si", 0.0, 0.3333, 0.4109], ["C", 1.0, 0.5, 0.398], ["C", 0.1667, 0.8333, 0.398], ["C", 0.0, 0.0, 0.398], ["C", 0.1667, 0.3333, 0.398], ["C", 0.3333, 0.6667, 0.398], ["C", 0.3333, 0.1667, 0.398], ["C", 0.5, 0.5, 0.398], ["C", 0.6667, 0.8333, 0.398], ["C", 0.5, 1.0, 0.398], ["C", 0.6667, 0.3333, 0.398], ["C", 0.8333, 0.6667, 0.398], ["C", 0.8333, 0.1667, 0.398], ["Si", 1.0, 0.5, 0.3588], ["Si", 0.1667, 0.8333, 0.3588], ["Si", 0.0, 0.0, 0.3588], ["Si", 0.1667, 0.3333, 0.3588], ["Si", 0.3333, 0.6667, 0.3588], ["Si", 0.3333, 0.1667, 0.3588], ["Si", 0.5, 0.5, 0.3588], ["Si", 0.6667, 0.8333, 0.3588], ["Si", 0.5, 1.0, 0.3588], ["Si", 0.6667, 0.3333, 0.3588], ["Si", 0.8333, 0.6667, 0.3588], ["Si", 0.8333, 0.1667, 0.3588], ["C", 0.1667, 0.6667, 0.3457], ["C", 0.3333, 0.0, 0.3457], ["C", 0.1667, 0.1667, 0.3457], ["C", 0.3333, 0.5, 0.3457], ["C", 0.5, 0.8333, 0.3457], ["C", 0.5, 0.3333, 0.3457], ["C", 0.6667, 0.6667, 0.3457], ["C", 0.8333, 0.0, 0.3457], ["C", 0.6667, 0.1667, 0.3457], ["C", 0.8333, 0.5, 0.3457], ["C", 0.0, 0.8333, 0.3457], ["C", 0.0, 0.3333, 0.3457], ["H", 0.1667, 0.6667, 0.3236], ["H", 0.3333, 0.0, 0.3236], ["H", 0.1667, 0.1667, 0.3236], ["H", 0.3333, 0.5, 0.3236], ["H", 0.5, 0.8333, 0.3236], ["H", 0.5, 0.3333, 0.3236], ["H", 0.6667, 0.6667, 0.3236], ["H", 0.8333, 0.0, 0.3236], ["H", 0.6667, 0.1667, 0.3236], ["H", 0.8333, 0.5, 0.3236], ["H", 0.0, 0.8333, 0.3236], ["H", 0.0, 0.3333, 0.3236], ["Si", 0.0043, 0.5031, 0.9987], ["Si", 0.1663, 0.8352, 0.0011], ["Si", 0.0006, 0.0008, 0.9999], ["Si", 0.1719, 0.3408, 0.999], ["Si", 0.3383, 0.6707, 0.0], ["Si", 0.3319, 0.1664, 0.9995], ["Si", 0.5014, 0.5031, 0.0007], ["Si", 0.6696, 0.8382, 0.9997], ["Si", 0.5005, 0.0032, 0.0], ["Si", 0.6666, 0.336, 0.9982], ["Si", 0.8351, 0.6721, 0.0006], ["Si", 0.8399, 0.1726, 0.9987], ["C", 0.1702, 0.6695, 0.0125], ["C", 0.3346, 0.0019, 0.0133], ["C", 0.167, 0.169, 0.0122], ["C", 0.337, 0.5049, 0.0134], ["C", 0.5032, 0.8381, 0.0126], ["C", 0.4996, 0.3344, 0.0123], ["C", 0.6677, 0.6704, 0.0131], ["C", 0.8353, 0.0031, 0.0126], ["C", 0.669, 0.1696, 0.0116], ["C", 0.8349, 0.5027, 0.0118], ["C", 0.0012, 0.836, 0.0136], ["C", 0.0033, 0.3375, 0.0127], ["Si", 0.1672, 0.6667, 0.0519], ["Si", 0.3338, 0.0005, 0.0523], ["Si", 0.1665, 0.1671, 0.0517], ["Si", 0.3336, 0.5006, 0.0522], ["Si", 0.5006, 0.8343, 0.052], ["Si", 0.4998, 0.3334, 0.0517], ["Si", 0.6667, 0.6673, 0.0522], ["Si", 0.8337, 0.0007, 0.0519], ["Si", 0.6673, 0.1674, 0.0514], ["Si", 0.8335, 0.5001, 0.0515], ["Si", 0.0002, 0.8339, 0.0525], ["Si", 0.0004, 0.3339, 0.0517], ["C", 0.1667, 0.5, 0.065], ["C", 0.3333, 0.8333, 0.065], ["C", 0.1667, 1.0, 0.065], ["C", 0.3333, 0.3333, 0.065], ["C", 0.5, 0.6667, 0.065], ["C", 0.5, 0.1667, 0.065], ["C", 0.6667, 0.5, 0.065], ["C", 0.8333, 0.8333, 0.065], ["C", 0.6667, 1.0, 0.065], ["C", 0.8333, 0.3333, 0.065], ["C", 0.0, 0.6667, 0.065], ["C", 0.0, 0.1667, 0.065], ["Si", 0.1667, 0.5, 0.1042], ["Si", 0.3333, 0.8333, 0.1042], ["Si", 0.1667, 1.0, 0.1042], ["Si", 0.3333, 0.3333, 0.1042], ["Si", 0.5, 0.6667, 0.1042], ["Si", 0.5, 0.1667, 0.1042], ["Si", 0.6667, 0.5, 0.1042], ["Si", 0.8333, 0.8333, 0.1042], ["Si", 0.6667, 1.0, 0.1042], ["Si", 0.8333, 0.3333, 0.1042], ["Si", 0.0, 0.6667, 0.1042], ["Si", 0.0, 0.1667, 0.1042], ["C", 0.1667, 0.6667, 0.1173], ["C", 0.3333, 0.0, 0.1173], ["C", 0.1667, 0.1667, 0.1173], ["C", 0.3333, 0.5, 0.1173], ["C", 0.5, 0.8333, 0.1173], ["C", 0.5, 0.3333, 0.1173], ["C", 0.6667, 0.6667, 0.1173], ["C", 0.8333, 0.0, 0.1173], ["C", 0.6667, 0.1667, 0.1173], ["C", 0.8333, 0.5, 0.1173], ["C", 0.0, 0.8333, 0.1173], ["C", 0.0, 0.3333, 0.1173], ["Si", 0.1667, 0.6667, 0.1564], ["Si", 0.3333, 0.0, 0.1564], ["Si", 0.1667, 0.1667, 0.1564], ["Si", 0.3333, 0.5, 0.1564], ["Si", 0.5, 0.8333, 0.1564], ["Si", 0.5, 0.3333, 0.1564], ["Si", 0.6667, 0.6667, 0.1564], ["Si", 0.8333, 0.0, 0.1564], ["Si", 0.6667, 0.1667, 0.1564], ["Si", 0.8333, 0.5, 0.1564], ["Si", 0.0, 0.8333, 0.1564], ["Si", 0.0, 0.3333, 0.1564], ["C", 1.0, 0.5, 0.1693], ["C", 0.1667, 0.8333, 0.1693], ["C", 0.0, 0.0, 0.1693], ["C", 0.1667, 0.3333, 0.1693], ["C", 0.3333, 0.6667, 0.1693], ["C", 0.3333, 0.1667, 0.1693], ["C", 0.5, 0.5, 0.1693], ["C", 0.6667, 0.8333, 0.1693], ["C", 0.5, 1.0, 0.1693], ["C", 0.6667, 0.3333, 0.1693], ["C", 0.8333, 0.6667, 0.1693], ["C", 0.8333, 0.1667, 0.1693], ["Si", 1.0, 0.5, 0.2085], ["Si", 0.1667, 0.8333, 0.2085], ["Si", 0.0, 0.0, 0.2085], ["Si", 0.1667, 0.3333, 0.2085], ["Si", 0.3333, 0.6667, 0.2085], ["Si", 0.3333, 0.1667, 0.2085], ["Si", 0.5, 0.5, 0.2085], ["Si", 0.6667, 0.8333, 0.2085], ["Si", 0.5, 1.0, 0.2085], ["Si", 0.6667, 0.3333, 0.2085], ["Si", 0.8333, 0.6667, 0.2085], ["Si", 0.8333, 0.1667, 0.2085], ["C", 0.1667, 0.6667, 0.2215], ["C", 0.3333, 0.0, 0.2215], ["C", 0.1667, 0.1667, 0.2215], ["C", 0.3333, 0.5, 0.2215], ["C", 0.5, 0.8333, 0.2215], ["C", 0.5, 0.3333, 0.2215], ["C", 0.6667, 0.6667, 0.2215], ["C", 0.8333, 0.0, 0.2215], ["C", 0.6667, 0.1667, 0.2215], ["C", 0.8333, 0.5, 0.2215], ["C", 0.0, 0.8333, 0.2215], ["C", 0.0, 0.3333, 0.2215], ["H", 0.1667, 0.6667, 0.2437], ["H", 0.3333, 0.0, 0.2437], ["H", 0.1667, 0.1667, 0.2437], ["H", 0.3333, 0.5, 0.2437], ["H", 0.5, 0.8333, 0.2437], ["H", 0.5, 0.3333, 0.2437], ["H", 0.6667, 0.6667, 0.2437], ["H", 0.8333, 0.0, 0.2437], ["H", 0.6667, 0.1667, 0.2437], ["H", 0.8333, 0.5, 0.2437], ["H", 0.0, 0.8333, 0.2437], ["H", 0.0, 0.3333, 0.2437], ["Nb", 0.8192, 0.4403, 0.8783], ["Ca", 0.9035, 0.2739, 0.8294], ["O", 0.6953, 0.3306, 0.6016], ["O", 0.4773, 0.6055, 0.8572], ["O", 0.3747, 0.1108, 0.9142], ["O", 0.9928, 0.5284, 0.8312], ["O", 0.5412, 0.2517, 0.6858], ["O", 0.0166, 0.0763, 0.6509], ["O", 0.8384, 0.6916, 0.9667], ["O", 0.0544, 0.9896, 0.7155], ["O", 0.7234, 0.4975, 0.8486], ["Ca", 0.4891, 0.33, 0.9354], ["O", 0.8081, 0.2714, 0.8699], ["Nb", 0.6655, 0.6632, 0.6291], ["O", 0.4631, 0.0192, 0.7784], ["O", 0.1877, 0.1253, 0.799], ["Ca", 0.6808, 0.0371, 0.9359], ["O", 0.4041, 0.3476, 0.8327], ["O", 0.4093, 0.0674, 0.8327], ["O", 0.1879, 0.9623, 0.6548], ["O", 0.5028, 0.5127, 0.9661], ["O", 0.6798, 0.0739, 0.8177], ["Nb", 0.5171, 0.7776, 0.8775], ["O", 0.8568, 0.9941, 0.9175], ["O", 0.8651, 0.6827, 0.6887], ["O", 0.5214, 0.7999, 0.811], ["O", 0.3448, 0.8233, 0.6525], ["Ca", 0.6653, 0.9375, 0.7439], ["O", 0.961, 0.7366, 0.7872], ["O", 0.9683, 0.8168, 0.9125], ["Ca", 0.1141, 0.7256, 0.638], ["O", 0.3574, 0.6763, 0.9657], ["O", 0.5021, 0.6797, 0.6424], ["O", 0.2662, 0.8326, 0.9165], ["O", 0.5226, 0.8236, 0.9158], ["O", 0.9932, 0.0093, 0.6016], ["O", 0.1581, 0.3202, 0.6016], ["O", 0.6691, 0.6796, 0.9221], ["Nb", 0.3217, 0.9739, 0.9424], ["Nb", 0.8471, 0.0285, 0.6309], ["Ca", 0.2764, 0.9684, 0.8738], ["O", 0.8093, 0.6675, 0.6021], ["O", 0.0138, 0.5125, 0.9652], ["Nb", 0.4768, 0.8409, 0.6284], ["O", 0.1592, 0.8619, 0.6016], ["Ca", 0.0189, 0.9589, 0.7671], ["O", 0.3781, 0.1736, 0.7375], ["O", 0.6794, 0.8486, 0.6015], ["O", 0.8086, 0.9581, 0.7804], ["O", 0.356, 0.5383, 0.9162], ["Ca", 0.53, 0.2971, 0.6337], ["Nb", 0.745, 0.9316, 0.8168], ["O", 0.8497, 0.1733, 0.965], ["Nb", 0.1745, 0.0809, 0.6297], ["Ca", 0.1764, 0.5996, 0.9311], ["O", 0.6903, 0.9128, 0.8648], ["Ca", 0.2822, 0.4687, 0.634], ["O", 0.3334, 0.1644, 0.6011], ["O", 0.7975, 0.834, 0.6484], ["O", 0.0739, 0.4905, 0.6469], ["O", 0.167, 0.8433, 0.967], ["Nb", 0.0514, 0.7158, 0.819], ["O", 0.7433, 0.754, 0.8307], ["O", 0.4939, 0.9847, 0.6008], ["Ca", 0.8439, 0.5199, 0.9408], ["O", 0.9806, 0.5354, 0.9009], ["Nb", 0.7281, 0.4743, 0.6889], ["O", 0.7719, 0.965, 0.7012], ["Nb", 0.4618, 0.9549, 0.8122], ["O", 0.8031, 0.3784, 0.7082], ["O", 0.8439, 0.1715, 0.6011], ["O", 0.9911, 0.9891, 0.9655], ["O", 0.3812, 0.8097, 0.8613], ["O", 0.6839, 0.4, 0.9052], ["Ca", 0.7466, 0.5755, 0.7613], ["O", 0.9289, 0.0651, 0.8321], ["O", 0.246, 0.7765, 0.8099], ["O", 0.6552, 0.9809, 0.6461], ["O", 0.6603, 0.339, 0.9646], ["O", 0.6501, 0.3311, 0.7642], ["Nb", 0.2002, 0.2178, 0.8329], ["O", 0.3288, 0.1509, 0.9656], ["Ca", 0.7151, 0.1463, 0.6838], ["Nb", 0.8561, 0.8382, 0.9372], ["O", 0.6327, 0.5212, 0.6545], ["O", 0.6213, 0.4703, 0.7196], ["O", 0.2989, 0.2505, 0.6498], ["O", 0.0552, 0.8229, 0.8487], ["O", 0.3387, 0.6789, 0.6017], ["Nb", 0.8705, 0.8621, 0.7031], ["O", 0.6672, 0.8369, 0.9651], ["O", 0.8869, 0.2062, 0.6506], ["O", 0.4873, 0.9983, 0.9646], ["O", 0.6055, 0.0902, 0.7254], ["O", 0.1856, 0.3551, 0.966], ["Nb", 0.4962, 0.6532, 0.9406], ["O", 0.586, 0.5203, 0.7958], ["O", 0.1464, 0.3598, 0.8303], ["O", 0.1642, 0.1142, 0.8658], ["O", 0.51, 0.5095, 0.6024], ["Ca", 0.2883, 0.6036, 0.8293], ["Nb", 0.9028, 0.3663, 0.6295], ["Ca", 0.4395, 0.2275, 0.7909], ["O", 0.7801, 0.3914, 0.653], ["Ca", 0.0391, 0.188, 0.9401], ["O", 0.9946, 0.5097, 0.5995], ["Nb", 0.5711, 0.2449, 0.7303], ["Ca", 0.2814, 0.1278, 0.6925], ["O", 0.7953, 0.7875, 0.7375], ["Nb", 0.5974, 0.5498, 0.8328], ["Ca", 0.9269, 0.9259, 0.8707]]}, "structure_after_r2scan": {"lattice_angstrom": [[9.228, 5.328, 0.0], [-9.228, 5.328, 0.0], [0.0, 0.0, 48.308]], "sites_fractional": [["Si", 0.9972, 0.4992, 0.567], ["Si", 0.165, 0.8379, 0.5683], ["Si", 0.9995, 0.0003, 0.5668], ["Si", 0.1609, 0.332, 0.5684], ["Si", 0.3329, 0.6675, 0.5679], ["Si", 0.3339, 0.1654, 0.567], ["Si", 0.4989, 0.4976, 0.5667], ["Si", 0.6698, 0.8326, 0.567], ["Si", 0.5005, 0.9972, 0.5688], ["Si", 0.6668, 0.3322, 0.5678], ["Si", 0.83, 0.6639, 0.567], ["Si", 0.8328, 0.1647, 0.5676], ["C", 0.1658, 0.6687, 0.5556], ["C", 0.3345, 0.9989, 0.5548], ["C", 0.1663, 0.167, 0.5549], ["C", 0.3307, 0.4989, 0.5554], ["C", 0.5014, 0.832, 0.555], ["C", 0.4991, 0.332, 0.5542], ["C", 0.6651, 0.6652, 0.554], ["C", 0.8337, 0.9996, 0.5543], ["C", 0.6657, 0.1637, 0.555], ["C", 0.8328, 0.5002, 0.5541], ["C", 0.9973, 0.8327, 0.5547], ["C", 0.9972, 0.3327, 0.5542], ["Si", 0.1665, 0.6673, 0.5157], ["Si", 0.334, 0.9996, 0.5155], ["Si", 0.1666, 0.1669, 0.5155], ["Si", 0.3326, 0.4996, 0.5157], ["Si", 0.5004, 0.8332, 0.5155], ["Si", 0.4997, 0.3328, 0.5153], ["Si", 0.6663, 0.6663, 0.515], ["Si", 0.8333, 1.0, 0.5151], ["Si", 0.6663, 0.1658, 0.5157], ["Si", 0.8332, 0.4999, 0.5152], ["Si", 0.9995, 0.833, 0.5153], ["Si", 0.9992, 0.333, 0.5153], ["C", 0.1667, 0.5, 0.5022], ["C", 0.3333, 0.8333, 0.5022], ["C", 0.1667, 1.0, 0.5022], ["C", 0.3333, 0.3333, 0.5022], ["C", 0.5, 0.6667, 0.5022], ["C", 0.5, 0.1667, 0.5022], ["C", 0.6667, 0.5, 0.5022], ["C", 0.8333, 0.8333, 0.5022], ["C", 0.6667, 1.0, 0.5022], ["C", 0.8333, 0.3333, 0.5022], ["C", 0.0, 0.6667, 0.5022], ["C", 0.0, 0.1667, 0.5022], ["Si", 0.1667, 0.5, 0.463], ["Si", 0.3333, 0.8333, 0.463], ["Si", 0.1667, 1.0, 0.463], ["Si", 0.3333, 0.3333, 0.463], ["Si", 0.5, 0.6667, 0.463], ["Si", 0.5, 0.1667, 0.463], ["Si", 0.6667, 0.5, 0.463], ["Si", 0.8333, 0.8333, 0.463], ["Si", 0.6667, 1.0, 0.463], ["Si", 0.8333, 0.3333, 0.463], ["Si", 0.0, 0.6667, 0.463], ["Si", 0.0, 0.1667, 0.463], ["C", 0.1667, 0.6667, 0.45], ["C", 0.3333, 0.0, 0.45], ["C", 0.1667, 0.1667, 0.45], ["C", 0.3333, 0.5, 0.45], ["C", 0.5, 0.8333, 0.45], ["C", 0.5, 0.3333, 0.45], ["C", 0.6667, 0.6667, 0.45], ["C", 0.8333, 0.0, 0.45], ["C", 0.6667, 0.1667, 0.45], ["C", 0.8333, 0.5, 0.45], ["C", 0.0, 0.8333, 0.45], ["C", 0.0, 0.3333, 0.45], ["Si", 0.1667, 0.6667, 0.4109], ["Si", 0.3333, 0.0, 0.4109], ["Si", 0.1667, 0.1667, 0.4109], ["Si", 0.3333, 0.5, 0.4109], ["Si", 0.5, 0.8333, 0.4109], ["Si", 0.5, 0.3333, 0.4109], ["Si", 0.6667, 0.6667, 0.4109], ["Si", 0.8333, 0.0, 0.4109], ["Si", 0.6667, 0.1667, 0.4109], ["Si", 0.8333, 0.5, 0.4109], ["Si", 0.0, 0.8333, 0.4109], ["Si", 0.0, 0.3333, 0.4109], ["C", 1.0, 0.5, 0.398], ["C", 0.1667, 0.8333, 0.398], ["C", 0.0, 0.0, 0.398], ["C", 0.1667, 0.3333, 0.398], ["C", 0.3333, 0.6667, 0.398], ["C", 0.3333, 0.1667, 0.398], ["C", 0.5, 0.5, 0.398], ["C", 0.6667, 0.8333, 0.398], ["C", 0.5, 1.0, 0.398], ["C", 0.6667, 0.3333, 0.398], ["C", 0.8333, 0.6667, 0.398], ["C", 0.8333, 0.1667, 0.398], ["Si", 1.0, 0.5, 0.3588], ["Si", 0.1667, 0.8333, 0.3588], ["Si", 0.0, 0.0, 0.3588], ["Si", 0.1667, 0.3333, 0.3588], ["Si", 0.3333, 0.6667, 0.3588], ["Si", 0.3333, 0.1667, 0.3588], ["Si", 0.5, 0.5, 0.3588], ["Si", 0.6667, 0.8333, 0.3588], ["Si", 0.5, 1.0, 0.3588], ["Si", 0.6667, 0.3333, 0.3588], ["Si", 0.8333, 0.6667, 0.3588], ["Si", 0.8333, 0.1667, 0.3588], ["C", 0.1667, 0.6667, 0.3457], ["C", 0.3333, 0.0, 0.3457], ["C", 0.1667, 0.1667, 0.3457], ["C", 0.3333, 0.5, 0.3457], ["C", 0.5, 0.8333, 0.3457], ["C", 0.5, 0.3333, 0.3457], ["C", 0.6667, 0.6667, 0.3457], ["C", 0.8333, 0.0, 0.3457], ["C", 0.6667, 0.1667, 0.3457], ["C", 0.8333, 0.5, 0.3457], ["C", 0.0, 0.8333, 0.3457], ["C", 0.0, 0.3333, 0.3457], ["H", 0.1667, 0.6667, 0.3236], ["H", 0.3333, 0.0, 0.3236], ["H", 0.1667, 0.1667, 0.3236], ["H", 0.3333, 0.5, 0.3236], ["H", 0.5, 0.8333, 0.3236], ["H", 0.5, 0.3333, 0.3236], ["H", 0.6667, 0.6667, 0.3236], ["H", 0.8333, 0.0, 0.3236], ["H", 0.6667, 0.1667, 0.3236], ["H", 0.8333, 0.5, 0.3236], ["H", 0.0, 0.8333, 0.3236], ["H", 0.0, 0.3333, 0.3236], ["Si", 0.0021, 0.5013, 0.9985], ["Si", 0.1647, 0.8337, 0.0016], ["Si", 0.9993, 0.9983, 0.0001], ["Si", 0.1695, 0.3382, 0.9986], ["Si", 0.3368, 0.6673, 0.0002], ["Si", 0.3317, 0.1645, 0.9998], ["Si", 0.4999, 0.4995, 0.0012], ["Si", 0.6686, 0.835, 0.0001], ["Si", 0.4997, 0.0013, 0.9998], ["Si", 0.6653, 0.3347, 0.9981], ["Si", 0.8346, 0.6691, 0.0009], ["Si", 0.8364, 0.1691, 0.9981], ["C", 0.169, 0.6675, 0.0124], ["C", 0.334, 0.9998, 0.0134], ["C", 0.166, 0.1674, 0.012], ["C", 0.3348, 0.5015, 0.0133], ["C", 0.502, 0.8358, 0.0124], ["C", 0.4988, 0.3324, 0.0126], ["C", 0.6668, 0.6677, 0.0131], ["C", 0.834, 0.0012, 0.0125], ["C", 0.6677, 0.168, 0.0113], ["C", 0.8339, 0.5006, 0.012], ["C", 0.9998, 0.8342, 0.014], ["C", 0.0011, 0.3348, 0.0121], ["Si", 0.167, 0.6662, 0.0519], ["Si", 0.3338, 0.0001, 0.0523], ["Si", 0.1663, 0.1669, 0.0516], ["Si", 0.3331, 0.4999, 0.0522], ["Si", 0.5004, 0.8339, 0.052], ["Si", 0.4997, 0.3329, 0.0519], ["Si", 0.6667, 0.6669, 0.0522], ["Si", 0.8335, 0.0004, 0.0518], ["Si", 0.667, 0.1671, 0.0513], ["Si", 0.8333, 0.4996, 0.0515], ["Si", 0.9998, 0.8336, 0.0526], ["Si", 0.9999, 0.3334, 0.0514], ["C", 0.1667, 0.5, 0.065], ["C", 0.3333, 0.8333, 0.065], ["C", 0.1667, 1.0, 0.065], ["C", 0.3333, 0.3333, 0.065], ["C", 0.5, 0.6667, 0.065], ["C", 0.5, 0.1667, 0.065], ["C", 0.6667, 0.5, 0.065], ["C", 0.8333, 0.8333, 0.065], ["C", 0.6667, 1.0, 0.065], ["C", 0.8333, 0.3333, 0.065], ["C", 0.0, 0.6667, 0.065], ["C", 0.0, 0.1667, 0.065], ["Si", 0.1667, 0.5, 0.1042], ["Si", 0.3333, 0.8333, 0.1042], ["Si", 0.1667, 1.0, 0.1042], ["Si", 0.3333, 0.3333, 0.1042], ["Si", 0.5, 0.6667, 0.1042], ["Si", 0.5, 0.1667, 0.1042], ["Si", 0.6667, 0.5, 0.1042], ["Si", 0.8333, 0.8333, 0.1042], ["Si", 0.6667, 1.0, 0.1042], ["Si", 0.8333, 0.3333, 0.1042], ["Si", 0.0, 0.6667, 0.1042], ["Si", 0.0, 0.1667, 0.1042], ["C", 0.1667, 0.6667, 0.1173], ["C", 0.3333, 0.0, 0.1173], ["C", 0.1667, 0.1667, 0.1173], ["C", 0.3333, 0.5, 0.1173], ["C", 0.5, 0.8333, 0.1173], ["C", 0.5, 0.3333, 0.1173], ["C", 0.6667, 0.6667, 0.1173], ["C", 0.8333, 0.0, 0.1173], ["C", 0.6667, 0.1667, 0.1173], ["C", 0.8333, 0.5, 0.1173], ["C", 0.0, 0.8333, 0.1173], ["C", 0.0, 0.3333, 0.1173], ["Si", 0.1667, 0.6667, 0.1564], ["Si", 0.3333, 0.0, 0.1564], ["Si", 0.1667, 0.1667, 0.1564], ["Si", 0.3333, 0.5, 0.1564], ["Si", 0.5, 0.8333, 0.1564], ["Si", 0.5, 0.3333, 0.1564], ["Si", 0.6667, 0.6667, 0.1564], ["Si", 0.8333, 0.0, 0.1564], ["Si", 0.6667, 0.1667, 0.1564], ["Si", 0.8333, 0.5, 0.1564], ["Si", 0.0, 0.8333, 0.1564], ["Si", 0.0, 0.3333, 0.1564], ["C", 1.0, 0.5, 0.1693], ["C", 0.1667, 0.8333, 0.1693], ["C", 0.0, 0.0, 0.1693], ["C", 0.1667, 0.3333, 0.1693], ["C", 0.3333, 0.6667, 0.1693], ["C", 0.3333, 0.1667, 0.1693], ["C", 0.5, 0.5, 0.1693], ["C", 0.6667, 0.8333, 0.1693], ["C", 0.5, 1.0, 0.1693], ["C", 0.6667, 0.3333, 0.1693], ["C", 0.8333, 0.6667, 0.1693], ["C", 0.8333, 0.1667, 0.1693], ["Si", 1.0, 0.5, 0.2085], ["Si", 0.1667, 0.8333, 0.2085], ["Si", 0.0, 0.0, 0.2085], ["Si", 0.1667, 0.3333, 0.2085], ["Si", 0.3333, 0.6667, 0.2085], ["Si", 0.3333, 0.1667, 0.2085], ["Si", 0.5, 0.5, 0.2085], ["Si", 0.6667, 0.8333, 0.2085], ["Si", 0.5, 1.0, 0.2085], ["Si", 0.6667, 0.3333, 0.2085], ["Si", 0.8333, 0.6667, 0.2085], ["Si", 0.8333, 0.1667, 0.2085], ["C", 0.1667, 0.6667, 0.2215], ["C", 0.3333, 0.0, 0.2215], ["C", 0.1667, 0.1667, 0.2215], ["C", 0.3333, 0.5, 0.2215], ["C", 0.5, 0.8333, 0.2215], ["C", 0.5, 0.3333, 0.2215], ["C", 0.6667, 0.6667, 0.2215], ["C", 0.8333, 0.0, 0.2215], ["C", 0.6667, 0.1667, 0.2215], ["C", 0.8333, 0.5, 0.2215], ["C", 0.0, 0.8333, 0.2215], ["C", 0.0, 0.3333, 0.2215], ["H", 0.1667, 0.6667, 0.2437], ["H", 0.3333, 0.0, 0.2437], ["H", 0.1667, 0.1667, 0.2437], ["H", 0.3333, 0.5, 0.2437], ["H", 0.5, 0.8333, 0.2437], ["H", 0.5, 0.3333, 0.2437], ["H", 0.6667, 0.6667, 0.2437], ["H", 0.8333, 0.0, 0.2437], ["H", 0.6667, 0.1667, 0.2437], ["H", 0.8333, 0.5, 0.2437], ["H", 0.0, 0.8333, 0.2437], ["H", 0.0, 0.3333, 0.2437], ["Nb", 0.8089, 0.3955, 0.8777], ["Ca", 0.8549, 0.1974, 0.8312], ["O", 0.671, 0.333, 0.6005], ["O", 0.4477, 0.5285, 0.8561], ["O", 0.3425, 0.0904, 0.9146], ["O", 0.939, 0.459, 0.8363], ["O", 0.5684, 0.2079, 0.6835], ["O", 0.0146, 0.9803, 0.6538], ["O", 0.8404, 0.6857, 0.967], ["O", 0.0771, 0.9432, 0.7119], ["O", 0.6789, 0.4219, 0.848], ["Ca", 0.4822, 0.3205, 0.9347], ["O", 0.788, 0.2175, 0.8747], ["Nb", 0.6644, 0.6165, 0.6282], ["O", 0.4009, 0.9721, 0.7835], ["O", 0.1497, 0.0617, 0.794], ["Ca", 0.6762, 0.0274, 0.9332], ["O", 0.3628, 0.2778, 0.8276], ["O", 0.378, 0.9779, 0.8424], ["O", 0.2338, 0.9327, 0.6534], ["O", 0.502, 0.5073, 0.9666], ["O", 0.6393, 0.0043, 0.8161], ["Nb", 0.4774, 0.6932, 0.8805], ["O", 0.854, 0.9796, 0.917], ["O", 0.886, 0.6433, 0.6829], ["O", 0.4748, 0.7329, 0.8111], ["O", 0.3764, 0.8017, 0.6549], ["Ca", 0.6765, 0.875, 0.7354], ["O", 0.9319, 0.6717, 0.788], ["O", 0.9758, 0.8081, 0.9128], ["Ca", 0.1552, 0.6961, 0.6336], ["O", 0.3581, 0.6684, 0.9657], ["O", 0.5088, 0.6512, 0.6416], ["O", 0.2656, 0.8158, 0.9194], ["O", 0.5241, 0.8071, 0.9157], ["O", 0.9993, 0.0025, 0.6019], ["O", 0.1432, 0.3306, 0.602], ["O", 0.6764, 0.6692, 0.9232], ["Nb", 0.3154, 0.9655, 0.9436], ["Nb", 0.8567, 0.9865, 0.6317], ["Ca", 0.2242, 0.9106, 0.8785], ["O", 0.8131, 0.6576, 0.6012], ["O", 0.0095, 0.5107, 0.965], ["Nb", 0.4965, 0.8214, 0.6284], ["O", 0.1581, 0.8554, 0.6021], ["Ca", 0.9909, 0.8859, 0.7645], ["O", 0.4055, 0.1443, 0.7338], ["O", 0.685, 0.8355, 0.6018], ["O", 0.7602, 0.8644, 0.7781], ["O", 0.377, 0.5343, 0.914], ["Ca", 0.5389, 0.212, 0.6335], ["Nb", 0.6961, 0.8521, 0.8144], ["O", 0.8413, 0.1635, 0.9643], ["Nb", 0.1811, 0.0296, 0.6297], ["Ca", 0.1727, 0.5784, 0.9314], ["O", 0.644, 0.825, 0.863], ["Ca", 0.3096, 0.4209, 0.6343], ["O", 0.3298, 0.1558, 0.601], ["O", 0.783, 0.7884, 0.6494], ["O", 0.1244, 0.4688, 0.6478], ["O", 0.1597, 0.8418, 0.9676], ["Nb", 0.009, 0.6463, 0.8213], ["O", 0.7019, 0.6792, 0.8274], ["O", 0.5005, 0.9811, 0.6031], ["Ca", 0.8385, 0.511, 0.9392], ["O", 0.9705, 0.4978, 0.9003], ["Nb", 0.7518, 0.4394, 0.6849], ["O", 0.813, 0.949, 0.6974], ["Nb", 0.4214, 0.8939, 0.8145], ["O", 0.8234, 0.3459, 0.7072], ["O", 0.8451, 0.1586, 0.6019], ["O", 0.9893, 0.9851, 0.9656], ["O", 0.3261, 0.7014, 0.8665], ["O", 0.6775, 0.3763, 0.9045], ["Ca", 0.7289, 0.533, 0.7591], ["O", 0.8804, 0.9924, 0.8295], ["O", 0.2033, 0.7053, 0.8137], ["O", 0.6769, 0.97, 0.6459], ["O", 0.658, 0.3398, 0.9646], ["O", 0.662, 0.2957, 0.7617], ["Nb", 0.1604, 0.1518, 0.8281], ["O", 0.3308, 0.1485, 0.9661], ["Ca", 0.7656, 0.1332, 0.6828], ["Nb", 0.8617, 0.8304, 0.9375], ["O", 0.6376, 0.4668, 0.6515], ["O", 0.6419, 0.4369, 0.7149], ["O", 0.2947, 0.2031, 0.6506], ["O", 0.0067, 0.7545, 0.85], ["O", 0.3382, 0.6804, 0.6022], ["Nb", 0.9016, 0.8356, 0.6953], ["O", 0.6661, 0.8296, 0.9652], ["O", 0.9458, 0.1706, 0.6494], ["O", 0.4877, 0.9953, 0.9643], ["O", 0.635, 0.0546, 0.7251], ["O", 0.1796, 0.3508, 0.9652], ["Nb", 0.5047, 0.6551, 0.9421], ["O", 0.5543, 0.4489, 0.7925], ["O", 0.1015, 0.2905, 0.8269], ["O", 0.1238, 0.0521, 0.8612], ["O", 0.5061, 0.501, 0.6009], ["Ca", 0.2596, 0.5354, 0.8302], ["Nb", 0.9636, 0.3427, 0.6285], ["Ca", 0.415, 0.1912, 0.7816], ["O", 0.8195, 0.3432, 0.6512], ["Ca", 0.0299, 0.1792, 0.9401], ["O", 0.9953, 0.4941, 0.6013], ["Nb", 0.6009, 0.2104, 0.7272], ["Ca", 0.304, 0.0881, 0.6908], ["O", 0.8096, 0.7485, 0.7296], ["Nb", 0.5607, 0.4758, 0.8305], ["Ca", 0.8866, 0.8745, 0.8698]]}, "definitions": "The barrier for holes is the channel's valence edge less the insulator's, and that for electrons is the insulator's conduction edge less the channel's. By our own rule, the glass's valence edge passes over one filled level for every 20 anions, which in oxides usually puts it 0.2 to 0.7 eV under the highest, and with nitrogen can put it further. Its conduction edge passes over up to as many empty levels that are spread over fewer than ten atoms.", "run_times": ["r²SCAN and HSE06 on the channel's crystal (8 atoms): 8 s on 16 vCPUs (Intel Xeon).", "melt, quench and vibrations of the glass with PET-MAD, 6 runs (99 atoms): 1,328 to 2,521 s each on 4 vCPUs (AMD EPYC, Intel Xeon).", "r²SCAN relaxation of the glass in the DFT code, 6 runs (99 atoms): 115 to 807 s each on 16 vCPUs (AMD EPYC, Intel Xeon).", "levels of the glass in the DFT code, once with HSE06 and twice with dielectric-dependent PBE0, 6 runs (99 atoms): 326 to 483 s each on 16 vCPUs (AMD EPYC, Intel Xeon).", "melt and quench of the insulator on the channel with PET-MAD, 10 runs (279 atoms): 787 to 3,043 s each on 16 vCPUs (AMD EPYC, Intel Xeon).", "r²SCAN relaxation of the stack in the DFT code, 10 runs (375 atoms): 302 to 831 s each on 16 vCPUs (Intel Xeon)."]}